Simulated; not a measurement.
{"step": "2 NH* → NH2* + N*", "face": "Pt(111)", "about": "Part of a network of reactions for the thermal atomic layer deposition of Pt on itself. The slab was cut from the crystal at rev-vdW-DF2's lattice (a = 3.954 Å), and is 6.8 Å thick, with its lowest 50% of atoms held. In rev-vdW-DF2's tests of this slab with Cl, CO and an adatom, a finer k-mesh than the energies' moved an energy of adsorption by up to 0.02 eV (1.5%), a wider cell (where the site was the same) by 0.03 eV (1.7%), and more held layers by 0.04 eV (2.7%), where the percentages are of those energies' mean size.", "method": "Plane-wave PAW DFT in our DFT code. rev-vdW-DF2 made the structures and vibrations, from starts that learned potentials proposed, and r²SCAN+rVV10, optB88-vdW and RPBE are single points on those structures. optB88-vdW is close kin to rev-vdW-DF2, so their agreement shows little, and RPBE has no dispersion, so it binds large fragments too weakly. A star marks what is adsorbed. Each fragment is alone in its cell on a clean face, where a film that grows is crowded and rough. Energies are electronic, with no zero-point energy unless they say so. The slab is Pt76, with its lowest 38 atoms held, in a cell of 1.29 nm² by 22.5 Å, with a dipole correction. Its k-mesh is 2×2 shifted for structures and 3×3 shifted for energies, which are extrapolated from a Gaussian smearing of 0.2 eV. Each energy had a search for lower electronic states. rev-vdW-DF2's also tested for a magnet, and the other methods have spin only where it found one. Wavenumbers are with the slab held still, so by the reduced mass the stretch of a bond to one of its atoms is too low, by up to about half where that atom is much the lighter. Reactants and products are each at their lowest found, and apart, from runs that aren't among those timed here. Atoms count as bonded within 1.22 times the sum of their covalent radii plus 0.1 Å, and hollows of different stacking aren't told apart.", "search": "The learned potential PET-MAD began 18 scans and 40 guesses with the bonds half made, and refined the lowest, which it also tried at 24 other places. Another learned potential climbed from 32 copies of the lowest tops. DFT tried 2 of the lowest paths, and a lower one may exist. Moves between sites and conformers are taken to be faster than the step. One calculator jumped between all these structures, which is the likely cause of any warning on its trajectory's energy.", "known_errors": ["Against 15 barriers of small molecules on Ru, Rh, Ir and NiAl, derived from measurements (three are those of functionals that match molecular beams, one of them RPBE), the mean absolute error was 0.41 eV (46% of the mean size) in rev-vdW-DF2, 0.50 (55%) in r²SCAN+rVV10, 0.35 (39%) in optB88-vdW and 0.16 (18%) in RPBE. On average rev-vdW-DF2 put the 7 from the gas 0.56 eV (77%) too low, the 5 splittings on the surface 0.29 eV (31%) too low and the 3 recombinations 0.28 eV (22%) too high. In rev-vdW-DF2, 29 differences between them of over 0.2 eV (0.87 on average) were 58% off, and 86% had the right sign. So rev-vdW-DF2 missed our pass mark (0.2 eV and 25%, with differences under 50% off and 85% right in sign). RPBE met it. Trends between faces are barely tested. No measured case had a halogen, a precursor or a large ligand, or was on Mo or a silicide.", "A random 162 steps were searched again on PET-MAD alone, about three times as hard and from another seed. In rev-vdW-DF2 its top was over 0.1 eV lower (about 14% of a typical barrier) in 24, and that much higher in 11. Only 10 of the lower ones were converged saddles that lead to the products, and those were at most 0.5 eV lower.", "As a test of the program alone, VASP made r²SCAN+rVV10 single points on the same structures for 1099 steps of smaller fragments without spin. Its barriers differed from our DFT code's by a mean 0.004 eV (0.6% of their mean size), and by at most 0.03."], "outcome": "The top is a saddle that was converged on DFT's forces, with a negative curvature along its mode. DFT relaxations from its two sides gave the structures before and after it. Those could stop at 0.05 eV/Å, so either may be a shelf and no true minimum.", "top_above_the_reactants_eV": {"rev-vdW-DF2": 1.97, "r²SCAN+rVV10": 2.16, "optB88-vdW": 1.98, "RPBE": 1.91, "range": "0.25 eV, 12% of their mean size (0.19 eV without RPBE)"}, "reaction_energy_eV": {"rev-vdW-DF2": 0.45, "r²SCAN+rVV10": 0.52, "optB88-vdW": 0.43, "RPBE": 0.34, "range": "0.18 eV, 41% of their mean size (0.09 eV without RPBE)", "signs": "agree"}, "rates": {"about": "By transition-state theory, at kT/h over the highest in free energy of the top and the two sides, with no tunnelling, diffusion or count of equivalent paths. Where two fragments meet, a constant is per site, and is to be multiplied by both coverages. The adsorbate's atoms vibrate harmonically on a rigid slab, with imaginary modes and those under 50 cm⁻¹ raised to that, which understates the entropy of what is loosely bound.", "°C": [200, 300, 400], "forward": {"rev-vdW-DF2_zero_point_change_to_the_top_eV": -0.15, "rev-vdW-DF2_prefactor_over_the_top_at_300_°C_per_s": "1.5e+13", "log10_rate_constant_per_s": {"rev-vdW-DF2": [-6.3, -2.8, -0.4], "r²SCAN+rVV10": [-8.3, -4.5, -1.8], "optB88-vdW": [-6.4, -2.9, -0.5], "RPBE": [-5.6, -2.3, 0.1], "range": [2.7, 2.2, 1.9], "range_without_RPBE": [2.0, 1.7, 1.4]}}, "backward": {"rev-vdW-DF2_zero_point_change_to_the_top_eV": -0.16, "rev-vdW-DF2_prefactor_over_the_top_at_300_°C_per_s": "7.6e+12", "log10_rate_constant_per_s": {"rev-vdW-DF2": [-1.7, 0.9, 2.7], "r²SCAN+rVV10": [-3.0, -0.1, 1.8], "optB88-vdW": [-2.0, 0.6, 2.5], "RPBE": [-2.1, 0.5, 2.4], "range": [1.3, 1.0, 0.9], "range_without_RPBE": [1.3, 1.0, 0.9]}}}, "in_rev-vdW-DF2": {"apart": {"NH*": "N to 3 Pt", "NH2*": "N to 2 Pt", "N*": "N to 3 Pt"}, "along_the_path": {"before": {"eV_against_the_top_on_the_structures_mesh": -1.64, "parting_N3–H4_Å": 1.03, "forming_N1–H4_Å": 3.25, "bonded": "N to 3 Pt (×2)"}, "top": {"eV_against_the_top_on_the_structures_mesh": 0.0, "parting_N3–H4_Å": 1.22, "forming_N1–H4_Å": 1.42, "bonded": "N to 2 Pt; N to 3 Pt"}, "after": {"eV_against_the_top_on_the_structures_mesh": -1.17, "parting_N3–H4_Å": 2.49, "forming_N1–H4_Å": 1.03, "bonded": "N to 2 Pt; N to 3 Pt"}}, "at_the_top": {"bonds_to_the_slab_Å": {"N1–Pt(s)": [2.02, 2.1], "N3–Pt(s)": [1.98, 1.98, 2.08]}, "own_bonds_Å": {"N1–H2": 1.03, "N3–H4": 1.22}, "bader_charge_e": -0.78, "bader_charges_e": {"N1": -0.85, "H2": 0.38, "N3": -0.78, "H4": 0.47}, "work_function_eV": {"clean": 5.95, "with_it": 5.65}, "d_band_centre_of_the_bonded_atoms_when_clean_eV": -2.18, "largest_move_of_a_slab_atom_Å": 0.23, "wavenumbers_cm-1": "1485i 287 353 396 490 497 664 774 884 1156 1641 3297", "structure_Å": "N1 0.00 0.00 1.60; H2 -0.54 0.66 2.18; N3 2.20 -0.65 1.06; H4 1.30 -0.51 1.87; Pt(s) -1.01 -0.97 0.15; Pt(s) 1.16 0.88 0.09; Pt(s) 1.57 -2.20 0.00; Pt(s) 3.95 -0.36 0.17"}}, "run_times": ["a search for a fragment's poses with the learned potential PET-MAD (78 atoms): 82 s on 16 vCPUs (AMD EPYC).", "a search for a step's saddles with the learned potential PET-MAD (80 atoms): 950 s on 16 vCPUs (AMD EPYC 9755).", "rev-vdW-DF2 search for a saddle and its ends in our DFT code, with the learned potential PET-MAD choosing the steps (80 atoms): 1,487 s on 16 vCPUs (AMD EPYC 9755).", "rev-vdW-DF2 relaxation of a slab in our DFT code (76 atoms): 85 s on 16 vCPUs (Intel Xeon).", "rev-vdW-DF2 single point on a slab in our DFT code, with a search for lower electronic states, 3 runs (76 to 80 atoms): 46 to 906 s each on 16 vCPUs (AMD EPYC, AMD EPYC 9755, Intel Xeon).", "r²SCAN+rVV10 single point on a slab in our DFT code, with a search for lower electronic states, 2 runs (76 to 80 atoms): 208 to 621 s each on 16 vCPUs (AMD EPYC, AMD EPYC 9755).", "optB88-vdW single point on a slab in our DFT code, with a search for lower electronic states, 2 runs (76 to 80 atoms): 71 to 148 s each on 16 vCPUs (AMD EPYC, AMD EPYC 9755).", "RPBE single point on a slab in our DFT code, with a search for lower electronic states, 2 runs (76 to 80 atoms): 78 to 104 s each on 16 vCPUs (AMD EPYC, AMD EPYC 9755).", "searches for saddles and their ends with a learned potential, and not DFT (80 atoms): 19 s on one shared H100.", "rev-vdW-DF2 force constants of an adsorbate by finite differences in our DFT code (80 atoms): 1,004 s on 16 vCPUs (AMD EPYC 9755)."]}